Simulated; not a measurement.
{"formula": "CuInTiS3", "space_group": "P2_1/m", "property": "elastic stiffness", "method": {"name": "r²SCAN, from the stresses under strains of about 1% with the atoms relaxed, at 0 K", "program": "dft", "known_error": "In our tests of r²SCAN on semiconductors and insulators without moments, the bulk modulus was typically 6% from the measured one (167 crystals), and the shear modulus 4%, mostly too high (57). The strained cells have tetrahedra with Blöchl's correction."}, "notes": ["The constants are the independent ones, in Voigt's notation, with x along a and y in the plane of a and b.", "The first three moduli are a polycrystal's, as Hill's means of Reuss's and Voigt's bounds, and they give the sound speeds and the Debye temperature. The hydrostatic bulk modulus is a single crystal's, in the limit of zero pressure. The minimum conductivity is Cahill's estimate of what vibrations alone would carry in the same solid fully disordered, at high temperature, and isn't the crystal's.", "An elastically stable crystal can still have unstable vibrations.", "The remaining notes are on the crystal's structure and ground state.", "r²SCAN puts Cu's and Ag's filled d levels too high, so such a compound's gap is typically 0.6 to 1.1 eV too narrow, and can close."], "caution": "Some of these results are doubtful; see the notes after them.", "values": {"bulk_modulus_GPa": 38.3, "shear_modulus_GPa": 22.3, "young_modulus_GPa": 56.1, "poisson_ratio": 0.26, "elastically_stable": true, "elastic_constants_GPa": {"C11": 45.2, "C12": 20.4, "C13": 28.4, "C22": 109, "C23": 23.6, "C33": 74.2, "C44": 29.1, "C55": 24.3, "C66": 23.6, "C15": 0.3, "C25": 6.4, "C35": 21.0, "C46": 7.5}, "density_g_per_cm3": 4.42, "hydrostatic_bulk_modulus_GPa": 35.3, "bulk_modulus_bounds_GPa": [35.3, 41.4], "shear_modulus_bounds_GPa": [18.9, 25.8], "universal_anisotropy_index": 2.0, "bulk_over_shear_modulus": 1.72, "young_moduli_along_x_y_z_GPa": [29.8, 96.9, 38.2], "linear_compressibilities_along_x_y_z_per_TPa": [14.2, 5.13, 9.07], "longitudinal_sound_speed_km_per_s": 3.93, "transverse_sound_speed_km_per_s": 2.25, "mean_sound_speed_km_per_s": 2.5, "debye_temperature_K": 273, "minimum_lattice_thermal_conductivity_W_per_m_K": 0.63}, "structure": {"cell": {"a": 8.117, "b": 3.584, "c": 8.961, "beta": 111.57}, "sites": [["Cu", "2e", 0.0785, 0.25, 0.1064], ["In", "2e", 0.2408, 0.25, 0.7472], ["Ti", "2e", 0.6917, 0.25, 0.6632], ["S", "2e", 0.1154, 0.25, 0.3687], ["S", "2e", 0.5312, 0.25, 0.3618], ["S", "2e", 0.7705, 0.25, 0.9441]], "relaxed_in": "r²SCAN", "starting_structure": "a calculated one from the Alexandria database"}, "ground_state": {"method": "r²SCAN", "program": "dft", "energy_above_hull_meV_per_atom": 89, "magnetic_order": "none"}, "notes_on_the_results": {"notes": ["The crystal is so anisotropic that its polycrystal's shear modulus, and what follows from that, is only a rough guide."]}, "run_times": {"this_property": ["r²SCAN relaxation in a fixed cell for the elastic constants, 9 runs (12 atoms, 1,368 k-points): from 19 s (2 steps) to 2.6 min (5 steps) on 16 vCPUs, summing to 12 min.", "r²SCAN single point for the elastic constants (12 atoms, 1,368 k-points): 17 s on 16 vCPUs (AMD EPYC).", "Together these used 3.3 vCPU-hours."]}}